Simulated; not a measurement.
{"formula": "Li4Lu2O5", "space_group": "Cmmm", "property": "band gap", "method": {"name": "HSE06, without phonons or spin–orbit coupling, but for the values that name the coupling", "program": "dft", "known_error": "In our tests on crystals other than halides to which it gave 4 to 6 eV, HSE06 missed 14 measured band gaps by 0.4 eV on average, nearly always too narrow, and 28 edges of absorption by as much, either way."}, "notes": ["The change that spin–orbit coupling makes to the gap is from HSE06 made self-consistent with it."], "values": {"band_gap_eV": 4.42, "gap_type": "direct", "valence_top_at": "Γ", "conduction_bottom_at": "Γ", "least_direct_gap_eV": 4.42, "band_gap_with_spin_orbit_eV": 4.37, "least_direct_gap_with_spin_orbit_eV": 4.37}, "structure": {"cell": {"a": 4.383, "b": 13.327, "c": 4.383}, "sites": [["Li", "2a", 0, 0, 0], ["Li", "2c", 0.5, 0, 0.5], ["Li", "4i", 0, 0.3116, 0], ["Lu", "4j", 0, 0.1585, 0.5], ["O", "2d", 0, 0, 0.5], ["O", "4i", 0, 0.1574, 0], ["O", "4j", 0, 0.3327, 0.5]], "relaxed_in": "r²SCAN", "starting_structure": "a calculated one from the Open Quantum Materials Database"}, "ground_state": {"method": "r²SCAN", "program": "dft", "energy_above_hull_meV_per_atom": 57, "band_gap_eV": 3.07, "magnetic_order": "none"}, "run_times": {"this_property": ["HSE06 single point with band energies (11 atoms, 36 k-points, bands at 3 k-points): 4 s on 16 vCPUs (AMD EPYC 9R45).", "r²SCAN+SOC single point with band energies (11 atoms, 75 k-points, with a search for the band edges over many further k-points): 8 s on 16 vCPUs (Intel Xeon).", "HSE06+SOC single point (11 atoms, 36 k-points): 44 s on 16 vCPUs (Intel Xeon).", "Together these used 15 vCPU-minutes."]}}